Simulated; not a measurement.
{"formula": "Sr3MnN3", "space_group": "P6_3/m", "property": "magnetic ground state among collinear orders", "method": {"name": "r²SCAN", "program": "dft", "known_error": "On metals of V to Ni other than oxides and halides in our tests, it told rightly whether a magnet has a net moment or is an antiferromagnet in 82 of 96, made strong magnets' net moments 14% too large on average, and gave moments to 13 of 22 that have no magnetic order."}, "notes": ["The moments are spins alone, and a site's is that within a sphere whose radius is about 0.4 of its atom's shortest bond.", "The polarisation is averaged over about 0.1 eV.", "In our tests r²SCAN made most magnetic metals' net moments too large, a few by over half. A weak moment can be several times too large, and even a large one may not be real."], "caution": "Some of these results are doubtful; see the notes after them.", "values": {"magnetic_order": "ferromagnetic", "kind_of_order_is_decided_in_this_method": true, "net_moment_μB_per_formula_unit": 2.0, "magnetisation_T": 0.18, "site_moments_μB": {"Mn": 1.29}, "spin_polarisation_at_fermi_level_percent": 99, "whole_band_gap_of_the_insulating_spin_eV": 1.14, "list_of_orders": [{"order": "parallel spins", "energy_meV_per_magnetic_atom": 0}, {"order": "spins opposed in 2/3 of the Mn–Mn pairs at 5.14 Å", "energy_meV_per_magnetic_atom": 16.7}, {"order": "spins opposed in 1/3 of the Mn–Mn pairs at 5.14 Å", "energy_meV_per_magnetic_atom": 51}, {"order": "spins opposed in all of the Mn–Mn pairs at 5.14 Å", "energy_meV_per_magnetic_atom": 54}]}, "structure": {"cell": {"a": 7.634, "c": 5.274}, "sites": [["Sr", "6h", 0.3635, 0.0889, 0.25], ["Mn", "2c", "1/3", "2/3", 0.25], ["N", "6h", 0.1203, 0.6942, 0.25]], "relaxed_in": "r²SCAN", "starting_structure": "a calculated one from the Materials Project"}, "ground_state": {"method": "r²SCAN", "program": "dft", "energy_above_hull_meV_per_atom": 0}, "notes_on_the_results": {"notes": ["By their coarse meshes of k-points, the list's energies can be several meV off.", "Learned potentials relaxed some other structures of this formula and put them higher, and DFT didn't calculate them, so one may still be lower.", "This is the lowest state found from 12 collinear starts. The list's distances and energies, per Mn, are from rougher runs with fewer k-points, on the structure relaxed from parallel spins. With the two compared states relaxed and with the full k-points, the best other state lies 15.6 meV per Mn higher. The list leaves out further states, from +80 up.", "It is a half-metal, with its gap in the minority spin.", "Without a U, r²SCAN may turn an insulating nitride with moments into a metal: in our tests HSE06 opened a gap of over 0.3 eV in 12 of 40 such metals."]}}